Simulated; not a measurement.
{"formula": "YMgAg", "space_group": "P-62m", "property": "shifts of the vibrations at Γ with pressure", "method": {"name": "harmonic modes at Γ, from force constants by perturbation theory in r²SCAN, in cells with 2% less and more volume, with the shape and atoms relaxed", "program": "The DFT code, with our own scripts for the modes and their slopes", "known_error": "In our only test on a metal, Sb, the slope was nearly twice the measured one, while in 14 insulators without moments, half of 62 measured slopes, all under 10 cm⁻¹ per GPa, were met within 0.4."}, "notes": ["A Grüneisen parameter is −d ln ν/d ln V, and a slope is that times the frequency over the bulk modulus, both at zero pressure and 0 K.", "In our tests, two codes' Grüneisen parameters differed by up to 0.15 for lines above 170 cm⁻¹, and mostly by up to 0.4 for those from 90 to 150, and none under 90 was compared. For a line near 90 cm⁻¹ that pressure softens fast, they were −5.9 and −4.4.", "In our tests on 20 non-magnetic metals in r²SCAN, 1.5 times the k-points along each axis changed the highest line's Grüneisen parameter by 3% or less in 18, and by 10 and 14% in the other two.", "The k-points can move a metal's low modes far: in our tests a denser mesh raised one by half in one metal, and made a large imaginary one real in another."], "caution": "Some of these results are doubtful; see the notes after them.", "structure": {"cell": {"a": 7.633, "c": 4.187}, "sites": [["Y", "3f", 0.4136, 0, 0], ["Mg", "3g", 0.7563, 0, 0.5], ["Ag", "1a", 0, 0, 0], ["Ag", "2d", "1/3", "2/3", 0.5]], "relaxed_in": "r²SCAN", "starting_structure": "a measured one from the Crystallography Open Database"}, "values": {"highest_mode_slope_cm-1_per_GPa": 6.8, "highest_mode_gruneisen_parameter": 1.65, "least_gruneisen_parameter_of_modes_from_50_cm-1": 1.1, "modes": [{"frequency_cm-1": 78, "symmetry": "E′", "allowed_in": "Raman and infrared", "gruneisen_parameter": 1.1, "slope_cm-1_per_GPa": 1.4, "kinetic_energy_and_motion": "Ag 55%, Y 43%"}, {"frequency_cm-1": 90, "symmetry": "E′", "allowed_in": "Raman and infrared", "gruneisen_parameter": 1.3, "slope_cm-1_per_GPa": 1.9, "kinetic_energy_and_motion": "Ag 91%"}, {"frequency_cm-1": 95, "symmetry": "A1″", "allowed_in": "neither Raman nor infrared", "gruneisen_parameter": 2.0, "slope_cm-1_per_GPa": 3.1, "kinetic_energy_and_motion": "Ag 100%"}, {"frequency_cm-1": 97, "symmetry": "A2″", "allowed_in": "infrared", "gruneisen_parameter": 1.4, "slope_cm-1_per_GPa": 2.2, "kinetic_energy_and_motion": "Ag 94%"}, {"frequency_cm-1": 109, "symmetry": "A1′", "allowed_in": "Raman", "gruneisen_parameter": 1.4, "slope_cm-1_per_GPa": 2.5, "kinetic_energy_and_motion": "Y 96%"}, {"frequency_cm-1": 111, "symmetry": "E″", "allowed_in": "Raman", "gruneisen_parameter": 1.5, "slope_cm-1_per_GPa": 2.6, "kinetic_energy_and_motion": "Y 100%"}, {"frequency_cm-1": 113, "symmetry": "A2′", "allowed_in": "neither Raman nor infrared", "gruneisen_parameter": 2.1, "slope_cm-1_per_GPa": 3.8, "kinetic_energy_and_motion": "Y 90%"}, {"frequency_cm-1": 114, "symmetry": "E′", "allowed_in": "Raman and infrared", "gruneisen_parameter": 2.0, "slope_cm-1_per_GPa": 3.6, "kinetic_energy_and_motion": "Ag 52%, Y 45%"}, {"frequency_cm-1": 124, "symmetry": "E′", "allowed_in": "Raman and infrared", "gruneisen_parameter": 1.9, "slope_cm-1_per_GPa": 3.9, "kinetic_energy_and_motion": "Y 53%, Ag 46%"}, {"frequency_cm-1": 131, "symmetry": "A2″", "allowed_in": "infrared", "gruneisen_parameter": 2.0, "slope_cm-1_per_GPa": 4.3, "kinetic_energy_and_motion": "Y 52%, Ag 47%"}, {"frequency_cm-1": 191, "symmetry": "A2′", "allowed_in": "neither Raman nor infrared", "gruneisen_parameter": 1.52, "slope_cm-1_per_GPa": 4.7, "kinetic_energy_and_motion": "Mg 90%"}, {"frequency_cm-1": 206, "symmetry": "E′", "allowed_in": "Raman and infrared", "gruneisen_parameter": 1.58, "slope_cm-1_per_GPa": 5.3, "kinetic_energy_and_motion": "Mg 84%"}, {"frequency_cm-1": 216, "symmetry": "E″", "allowed_in": "Raman", "gruneisen_parameter": 1.39, "slope_cm-1_per_GPa": 4.9, "kinetic_energy_and_motion": "Mg 100%"}, {"frequency_cm-1": 224, "symmetry": "E′", "allowed_in": "Raman and infrared", "gruneisen_parameter": 1.6, "slope_cm-1_per_GPa": 5.8, "kinetic_energy_and_motion": "Mg 95%"}, {"frequency_cm-1": 235, "symmetry": "A2″", "allowed_in": "infrared", "gruneisen_parameter": 1.52, "slope_cm-1_per_GPa": 5.8, "kinetic_energy_and_motion": "Mg 83%"}, {"frequency_cm-1": 253, "symmetry": "A1′", "allowed_in": "Raman", "gruneisen_parameter": 1.65, "slope_cm-1_per_GPa": 6.8, "kinetic_energy_and_motion": "Mg 96%"}], "bulk_modulus_GPa": 62, "percent_change_of_axes_for_1_percent_of_volume": {"a": 0.35, "c": 0.3}}, "ground_state": {"method": "r²SCAN", "program": "dft", "energy_above_hull_meV_per_atom": 0, "magnetic_order": "none"}, "notes_on_the_results": {"notes": ["If it's really a metal, free electrons largely hide the infrared lines.", "A separate calculation of its harmonic spectrum, by frozen waves, found no imaginary mode at its own wavevectors."]}, "run_times": {"this_property": ["r²SCAN relaxation in a fixed cell, 7 runs (9 atoms, 588 k-points): from 7 s (1 step) to 25 s (3 steps) on 16 vCPUs, summing to 97 s.", "r²SCAN DFPT Γ-point phonons with their ground state, 3 runs (9 atoms, 588 k-points): 12 to 22 min each on 16 vCPUs, summing to 53 min.", "Together these used 15 vCPU-hours."]}}